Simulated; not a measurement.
{"formula": "Ni2RuIr", "space_group": "Cm", "property": "plasma frequency and Fermi velocity", "method": {"name": "r²SCAN", "program": "The DFT code and BoltzTraP2 26.3.1", "known_error": "In our tests on 28 metals, its plasma frequencies missed the measured ones by 13% in the median and were mostly too high, most of all in the magnets Fe and FeSn, at 1.7 and 2.6 times the measured."}, "notes": ["BoltzTraP2 interpolated the bands from 3007 irreducible k-points. The sums over the Fermi surface are at 300 K, without spin–orbit coupling. The plasma frequency is Drude's, unscreened. All electrons are taken to have one mean free path λ, which isn't calculated. Correlations that make electrons heavier are left out."], "structure": {"cell": {"a": 8.62, "b": 2.64, "c": 4.38, "beta": 100.51}, "sites": [["Ni", "2a", 0, 0, 0], ["Ni", "2a", 0.253, 0, 0.7722], ["Ru", "2a", 0.5013, 0, 0.5074], ["Ir", "2a", 0.751, 0, 0.2672]], "relaxed_in": "r²SCAN", "starting_structure": "a calculated one from the Alexandria database"}, "values": {"plasma_frequency_eV": 5.53, "rms_fermi_velocity_1e5_m_per_s": 3.9, "resistivity_times_mean_free_path_1e-16_ohm_m2": 6.97, "lowest_plasma_frequency_eV": 3.36, "highest_plasma_frequency_eV": 6.44, "resistivity_times_mean_free_path_along_best_axis_1e-16_ohm_m2": 5.27, "resistivity_times_mean_free_path_along_worst_axis_1e-16_ohm_m2": 14.9}, "ground_state": {"method": "r²SCAN", "program": "dft", "energy_above_hull_meV_per_atom": 73, "magnetic_order": "none"}, "notes_on_the_results": {"notes": ["The plasma frequency is 6.44 eV along b, 6.25 along c and 3.36 normal to the bc plane, with a root mean square of 5.53. On their own k-mesh, these sums have 0.94 states per eV and atom at the Fermi level.", "The resistivity times λ is 5.27 × 10⁻¹⁶ Ω m² along b, 5.76 along c and 14.9 normal to the bc plane, with a harmonic mean of 6.97."]}, "run_times": {"this_property": ["r²SCAN single point with band energies, 3 runs (4 atoms, 972 k-points): from 35 s (bands at 457 k-points) to 38 s (bands at 320 k-points) on 4 vCPUs (Intel Xeon), summing to 1.8 min.", "r²SCAN single point with band energies, 3 runs (4 atoms, 972 k-points): from 12 s (bands at 1,504 k-points) to 14 s (bands at 1,503 k-points) on 16 vCPUs (Intel Xeon), summing to 39 s.", "BoltzTraP2, band interpolation and Boltzmann transport, 3 runs (4 atoms): from 8 s (7 bands, 457 irreducible k-points) to 54 s (8 bands, 3,007 irreducible k-points) on 4 vCPUs (Intel Xeon), summing to 76 s.", "Together these used 23 vCPU-minutes."]}}